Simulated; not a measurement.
{"step": "Al(hfac)I* → Al(hfac)* + I*", "abbreviations": {"hfac": "hexafluoroacetylacetonate, C5HO2F6"}, "face": "η₂-CuAl(001)", "about": "Part of a network of reactions for the thermal atomic layer deposition of CuAl on itself. The slab was cut from the crystal at rev-vdW-DF2's lattice (a = 12.064, b = 4.085, c = 6.914 Å), and is 11.3 Å thick, with its lowest 70% of atoms held and Al and Cu outermost. That cell is monoclinic, with β = 124.9°. In rev-vdW-DF2 it had the lowest surface energy of 43 endings of 6 low-index faces that aren't polar, each in its smallest cell, at chemical potentials midway between those of the film's equilibria with its two neighbouring solids. In rev-vdW-DF2's tests of this slab with Cl, CO and an adatom, a finer k-mesh than the energies' moved an energy of adsorption by up to 0.02 eV (1.6%), a wider cell (where the site was the same) by 0.01 eV (1.1%), and more held layers by 0.05 eV (3.6%), where the percentages are of those energies' mean size. The film is taken to be this form of the crystal, though it may grow in another, or be amorphous.", "method": "Plane-wave PAW DFT in our DFT code. rev-vdW-DF2 made the structures and vibrations, from starts that learned potentials proposed, and r²SCAN+rVV10, optB88-vdW and RPBE are single points on those structures. optB88-vdW is close kin to rev-vdW-DF2, so their agreement shows little, and RPBE has no dispersion, so it binds large fragments too weakly. A star marks what is adsorbed. Each fragment is alone in its cell on a clean face, where a film that grows is crowded and rough. Energies are electronic, with no zero-point energy unless they say so. The slab is Al72Cu66, with its lowest 96 atoms held, in a cell of 1.48 nm² by 30 Å, with a dipole correction. Its k-mesh is 2×2 shifted for structures and 3×3 shifted for energies, which are extrapolated from a Gaussian smearing of 0.2 eV. Each energy had a search for lower electronic states. rev-vdW-DF2's also tested for a magnet, and the other methods have spin only where it found one. Wavenumbers are with the slab held still, so by the reduced mass the stretch of a bond to one of its atoms is too low, by up to about half where that atom is much the lighter. Reactants and products are each at their lowest found, and apart, from runs that aren't among those timed here. Atoms count as bonded within 1.22 times the sum of their covalent radii plus 0.1 Å, and hollows of different stacking aren't told apart.", "search": "The learned potential PET-MAD began 18 scans and 40 guesses with the bonds half made, and refined the lowest, which it also tried at 24 other places. Another learned potential climbed from 32 copies of the lowest tops. DFT tried 3 of the lowest paths, and a lower one may exist. Moves between sites and conformers are taken to be faster than the step. One calculator jumped between all these structures, which is the likely cause of any warning on its trajectory's energy.", "known_errors": ["Against 15 barriers of small molecules on Ru, Rh, Ir and NiAl, derived from measurements (three are those of functionals that match molecular beams, one of them RPBE), the mean absolute error was 0.41 eV (46% of the mean size) in rev-vdW-DF2, 0.50 (55%) in r²SCAN+rVV10, 0.35 (39%) in optB88-vdW and 0.16 (18%) in RPBE. On average rev-vdW-DF2 put the 7 from the gas 0.56 eV (77%) too low, the 5 splittings on the surface 0.29 eV (31%) too low and the 3 recombinations 0.28 eV (22%) too high. In rev-vdW-DF2, 29 differences between them of over 0.2 eV (0.87 on average) were 58% off, and 86% had the right sign. So rev-vdW-DF2 missed our pass mark (0.2 eV and 25%, with differences under 50% off and 85% right in sign). RPBE met it. Trends between faces are barely tested. No measured case had a halogen, a precursor or a large ligand, or was on Mo or a silicide.", "In all 26 whole reactions that were checked against tabulated enthalpies (of metal halides, carbonyls and RuO₄), all four methods put the way from the gaseous precursor to the film too far uphill, by a mean 1.6 to 1.9 eV a molecule (47% to 57% of the mean size). Their spread doesn't show this error, and how it's shared among the steps is unknown.", "A random 162 steps were searched again on PET-MAD alone, about three times as hard and from another seed. In rev-vdW-DF2 its top was over 0.1 eV lower (about 14% of a typical barrier) in 24, and that much higher in 11. Only 10 of the lower ones were converged saddles that lead to the products, and those were at most 0.5 eV lower.", "As a test of the program alone, VASP made r²SCAN+rVV10 single points on the same structures for 1099 steps of smaller fragments without spin. Its barriers differed from our DFT code's by a mean 0.004 eV (0.6% of their mean size), and by at most 0.03."], "outcome": "The top is a saddle that was converged on DFT's forces, with a negative curvature along its mode. DFT relaxations from its two sides gave the structures before and after it. Those could stop at 0.05 eV/Å, so either may be a shelf and no true minimum.", "top_above_the_reactants_eV": {"rev-vdW-DF2": 0.42, "r²SCAN+rVV10": 0.6, "optB88-vdW": 0.44, "RPBE": 0.61, "range": "0.19 eV, 37% of their mean size (0.18 eV without RPBE)"}, "reaction_energy_eV": {"rev-vdW-DF2": 0.32, "r²SCAN+rVV10": 0.56, "optB88-vdW": 0.33, "RPBE": 0.41, "range": "0.24 eV, 59% of their mean size (0.24 eV without RPBE)", "signs": "agree"}, "rates": {"about": "By transition-state theory, at kT/h over the highest in free energy of the top and the two sides, with no tunnelling, diffusion or count of equivalent paths. Where two fragments meet, a constant is per site, and is to be multiplied by both coverages. The adsorbate's atoms vibrate harmonically on a rigid slab, with imaginary modes and those under 50 cm⁻¹ raised to that, which understates the entropy of what is loosely bound.", "°C": [200, 300, 400], "forward": {"rev-vdW-DF2_zero_point_change_to_the_top_eV": -0.02, "rev-vdW-DF2_prefactor_over_the_top_at_300_°C_per_s": "3.3e+12", "log10_rate_constant_per_s": {"rev-vdW-DF2": [8.3, 9.1, 9.6], "r²SCAN+rVV10": [6.3, 7.4, 8.2], "optB88-vdW": [8.1, 8.9, 9.4], "RPBE": [6.3, 7.4, 8.2], "range": [2.0, 1.7, 1.4], "range_without_RPBE": [2.0, 1.7, 1.4]}}, "backward": {"rev-vdW-DF2_zero_point_change_to_the_top_eV": 0.0, "rev-vdW-DF2_prefactor_over_the_top_at_300_°C_per_s": "9.0e+11", "log10_rate_constant_per_s": {"rev-vdW-DF2": [10.9, 11.1, 11.2], "r²SCAN+rVV10": [11.5, 11.6, 11.6], "optB88-vdW": [10.7, 10.9, 11.1], "RPBE": [9.8, 10.2, 10.4], "range": [1.7, 1.4, 1.2], "range_without_RPBE": [0.8, 0.7, 0.5]}}}, "in_rev-vdW-DF2": {"apart": {"Al(hfac)I*": "Al to 2 Al and 1 Cu; O to 1 Al (×2); C to 1 Al", "Al(hfac)*": "Al to 1 Al and 1 Cu; O to 1 Al (×2); C to 1 Al", "I*": "I to 2 Al"}, "along_the_path": {"before": {"eV_against_the_top_on_the_structures_mesh": -0.25, "parting_Al1–I2_Å": 2.5, "bonded": "Al to 1 Al and 1 Cu; O to 1 Al (×2); C to 1 Al"}, "top": {"eV_against_the_top_on_the_structures_mesh": 0.0, "parting_Al1–I2_Å": 3.17, "bonded": "Al to 3 Al and 1 Cu; I to 1 Al; O to 1 Al (×2); C to 1 Al"}, "after": {"eV_against_the_top_on_the_structures_mesh": -0.08, "parting_Al1–I2_Å": 3.77, "bonded": "Al to 1 Al and 1 Cu; I to 2 Al; O to 1 Al (×2); C to 1 Al"}}, "at_the_top": {"bonds_to_the_slab_Å": {"Al1–Cu(s)": [2.49], "Al1–Al(s)": [2.72, 3.04, 3.15], "I2–Al(s)": [2.71], "O3–Al(s)": [1.91], "C7–Al(s)": [2.2], "O8–Al(s)": [1.89]}, "own_bonds_Å": {"Al1–I2": 3.17, "Al1–O3": 1.91, "O3–C4": 1.4, "C4–C5": 1.34, "C5–C7": 1.47, "Al1–O8": 1.92, "C7–O8": 1.46, "C7–C9": 1.52, "C9–F10": 1.37, "C9–F11": 1.36, "C9–F12": 1.36, "C4–C13": 1.51, "C13–F14": 1.35, "C13–F15": 1.36, "C13–F16": 1.36}, "bader_charge_e": -1.92, "bader_charges_e": {"Al1": 1.44, "I2": -0.65, "O3": -1.45, "C4": 0.45, "C5": -0.01, "C7": 0.01, "O8": -1.42, "C9": 1.7, "F10": -0.66, "F11": -0.62, "F12": -0.64, "C13": 1.74, "F14": -0.63, "F15": -0.62, "F16": -0.64}, "work_function_eV": {"clean": 4.1, "with_it": 4.61}, "d_band_centre_of_the_bonded_atoms_when_clean_eV": -3.42, "largest_move_of_a_slab_atom_Å": 0.43, "wavenumbers_cm-1": "22i 36 39 47 56 58 61 84 98 105 145 150 153 195 227 272 281 304 322 336 358 401 418 473 484 500 519 565 589 616 632 682 732 772 835 864 917 996 1044 1053 1074 1094 1130 1173 1259 1291 1631 3106", "structure_Å": "Al1 0.00 0.00 1.85; I2 1.36 -2.76 2.62; O3 1.85 0.45 1.87; C4 2.25 1.50 2.71; C5 1.62 2.68 2.80; H6 2.03 3.41 3.49; C7 0.40 3.06 2.07; O8 -0.37 1.88 1.69; C9 -0.48 3.89 2.99; F10 -1.64 4.30 2.40; F11 -0.85 3.24 4.12; F12 0.18 5.02 3.38; C13 3.40 1.12 3.61; F14 3.84 2.17 4.33; F15 3.03 0.14 4.48; F16 4.47 0.63 2.92; Al(s) 0.39 -2.46 0.10; Al(s) -1.05 1.63 -0.06; Cu(s) -1.63 -0.86 0.17; Al(s) 2.57 0.50 0.10; Al(s) 1.08 4.18 0.30"}}, "notes": ["Whatever has over nine atoms other than H is in a wider cell than the rest. Each energy is taken against its own cell's clean slab."], "run_times": ["a search for a fragment's poses with the learned potential PET-MAD (154 atoms): 1,629 s on 16 vCPUs (AMD EPYC).", "a search for a step's saddles with the learned potential PET-MAD (154 atoms): 1,570 s on 16 vCPUs (Intel Xeon).", "rev-vdW-DF2 search for a saddle and its ends in our DFT code, with the learned potential PET-MAD choosing the steps, 2 runs (154 atoms): 1,171 to 3,858 s each on 16 vCPUs (Intel Xeon).", "rev-vdW-DF2 relaxation of a slab in our DFT code (138 atoms): 83 s on 16 vCPUs (AMD EPYC).", "rev-vdW-DF2 single point on a slab in our DFT code, with a search for lower electronic states, 3 runs (138 to 154 atoms): 58 to 1,008 s each on 16 vCPUs (AMD EPYC, Intel Xeon).", "r²SCAN+rVV10 single point on a slab in our DFT code, with a search for lower electronic states, 2 runs (138 to 154 atoms): 311 to 414 s each on 16 vCPUs (AMD EPYC).", "optB88-vdW single point on a slab in our DFT code, with a search for lower electronic states, 2 runs (138 to 154 atoms): 89 to 238 s each on 16 vCPUs (AMD EPYC, Intel Xeon).", "RPBE single point on a slab in our DFT code, with a search for lower electronic states, 2 runs (138 to 154 atoms): 122 to 166 s each on 16 vCPUs (Intel Xeon).", "searches for saddles and their ends with a learned potential, and not DFT (154 atoms): 35 s on one shared H100.", "rev-vdW-DF2 force constants of an adsorbate by finite differences in our DFT code, 3 runs (154 atoms): 2,321 to 4,047 s each on 16 vCPUs (Intel Xeon)."]}